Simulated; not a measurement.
{"property": "capture of carriers at a defect's level", "host": "α-quartz SiO₂", "formula": "SiO2", "space_group": "P3_221", "defect": "B on a site of Si", "symbol": "B_Si", "level": "(0/-1)", "series": ["Capture at the levels of B_Si in α-quartz SiO₂", "Capture at the (0/-1) level of B_Si in α-quartz SiO₂, alone and with a neighbouring defect", "Capture at the (0/-1) level of defects on a site of Si in α-quartz SiO₂", "Capture at the (0/-1) level of B on a cation's site, in several hosts"], "method": "Every value is calculated by DFT, and not measured, in our plane-wave PAW DFT code. Each is under its method's name: the screened hybrid HSE06; DD-r²SCAN, which is r²SCAN with a share of 1/ε∞ = 0.417 of unscreened exact exchange; the middle-range hybrid HISS; or plain r²SCAN, whose gap is too narrow. The cell has 144 sites, on r²SCAN's lattice, with one mean-value k-point and smooth cutoffs centred on 510 eV (HSE06 and HISS) and 540 eV (DD-r²SCAN and r²SCAN). Each charge's start came from a search of many sites, shapes and spins in r²SCAN and HSE06, on an earlier build. HSE06 relaxed those starts. To find two states that a downhill path joins, one charge's structure is then given the other charge and relaxed. Each method relaxed both states at those spins, and followed each along the line through the minima, with closed shells kept unpolarised. Lower electronic states were searched for at both minima's structures, and not at the other points. The points take a looser SCF tolerance than the default, which moved a test's energy by under 0.2 meV. Where the carrier leaves its orbital on the defect, the difference of the two curves is extended as a straight line. Levels have Kumagai and Oba's correction (Phys. Rev. B 89, 195205), and count from that method's own band edges. The ions beyond the cell are added, as a second vibration that a point charge displaces, to the relaxation energies, Huang–Rhys factors, light, barriers and cross-sections. Cross-sections follow Alkauskas, Yan and Van de Walle (Phys. Rev. B 90, 075202), on each method's anharmonic curves. All take HSE06's electron–phonon coupling with the bands within 26 meV of the edge, uncorrected for the cell's charge, and a point charge's Sommerfeld factor at HSE06's harmonic mean mass. That analysis is by our own code. There is no spin–orbit coupling, dispersion term, vibrational entropy or narrowing of the gap by vibrations.", "lab_check": {"result": "This kind missed most of the marks that were set before it was compared with measurements. Only its levels passed. The figures are HSE06's, mostly for Si, Ge and GaN, and no gate oxide or silicon nitride was checked.", "levels": "Passed in HSE06 and DD-r²SCAN, and missed in the other two. 55 of 57 were found, and missed by 0.13 eV on average (10% of the gap), and by up to 0.67. DD-r²SCAN's missed by 0.13, HISS's by 0.18 and r²SCAN's by 0.28. Differences within a host missed by 0.14 eV, which is 90% of their mean size, though those over 0.2 eV had the right sign in 93% of pairs. The only three in oxides (Ga₂O₃ and ZnO) were all about 0.4 eV too shallow (34 to 71% of their depth). HSE06's gaps of GaN and AlN are 8% too narrow, and the other hybrids' 5 to 16% too wide. Oxides' gaps may be further off.", "relaxation_energies": "Missed. 20 were too large by 0.17 eV on average (53% of the measured mean), as an offset and not a factor, and the other hybrids' were larger still. In GaN about 0.07 eV of that comes from how the measured ones are defined. Changes within a host were good to 28%, and those over 0.1 eV had the right sign in 96% of pairs. Ten phonon energies were 37% too low, largely as they leave out the ions beyond the cell.", "light": "Missed. All 16 energies were too low, by 0.45 eV on average (17%; DD-r²SCAN's missed by 12% and HISS's by 11%) and by up to 1.3 in ZnO, though changes over 0.2 eV within a host all had the right sign. Ten widths in GaN were within 11% on average, but their order was unreliable.", "cross_sections": "Missed badly. 30 of 44 got a value. The 16 that release under three times their relaxation energy were off by a median factor of 10, and by up to 10⁵. The other 14 were off by a median factor of about 6,000, and by up to 10¹⁰ or more, nearly all too low, as were all 7 at attractive centres.", "barriers": "Missed. The cross-sections' own had a value for only 11, which missed by 0.02 eV on average, or as much as their size. Of the 16 classical barriers on the curves, 8 were under 0.1 eV, and the rest were 0.12 to 2.3 eV. So a high barrier or a small cross-section here doesn't show that the real capture is slow."}, "known_error": "A random sample, of 69 levels of 25 defects, was repeated in HSE06 in a cell about twice as large, at one k-point. In gaps over 2 eV the levels moved by 0.3% of the gap on average, the relaxation energies by 1.5% of their mean and the barriers by 5% of theirs. In narrower gaps those were 1.3%, 7% and 27%, the last mostly in a few cases. Cross-sections typically moved under twofold, but at worst by over 10⁵ (in Ge). By the later, fuller set of those repeats, about one in nine distances between the minima, and one in seven Huang–Rhys factors, moved by 10% or more. Searching 26 crossings in all coordinates changed their barriers by about 20% of their mean, and lowered 5 by over 0.1 eV. In a small cell, VASP's HSE06 repeated 172 sums of the two relaxation energies to 0.3% of their mean in the wider gaps, and to 0.5% in the narrower. In one more it ended in another electronic state, and was 55% higher. A barrier that rests on an extended curve is rough. Searching 61 defects again, with three times the random moves, found a lower state at 7 of their 183 stable charges (4%).", "definitions": "Q is the mass-weighted distance along the straight line from the higher charge's minimum (x = 0) to the lower's (x = 1). A charge's relaxation energy is its energy at the other's structure above its own minimum. Its phonon energy is from the cell's curvature along Q about that minimum, and its Huang–Rhys factor counts the phonons in its relaxation. A barrier on the curves is the least classical energy at which the two states meet, with the carrier at its band's edge. Tunnelling or a crossing off the line can make a real activation energy far lower, and a repulsive centre's field adds to it. Marcus's is (released − λ)²/4λ, for the mean relaxation energy λ, where the two are within twofold. A capture is inverted if it releases more than the final charge's relaxation energy. Light's energies are vertical ones, between the level and that band's edge. They're given where they lie in the gap and both charges keep the carrier on the defect, and don't show that it glows. A width is at half height, for a Gaussian. It takes one vibration along the line for all those in the cell, and so is narrower than they would give wherever soft and stiff ones both take part. A cross-section is for direct capture by many phonons alone, into one final structure, and is the coefficient over √(3kT/m), with the density-of-states mass. It leaves out capture through excited or hydrogen-like states, other vibrations, Auger capture and light, so a real one can be far larger. The carrier is taken to be in its band, though many oxides trap holes by themselves. A host's atom between the sites, with an empty site beside it, has sometimes just swung aside by about 1 Å, with its bonds whole. A small v is a vacancy.", "notes_with_values_in_HSE06_unless_they_name_another_method": ["Some of these results are doubtful; see the notes after them."], "band_gap_eV": {"HSE06": 7.82, "DD-r²SCAN": 10.58, "HISS": 8.97, "r²SCAN": 6.61}, "level_above_valence_band_eV": {"HSE06": 1.9, "DD-r²SCAN": 3.83, "HISS": 2.62, "r²SCAN": 1.08}, "distance_between_the_minima_u½Å": {"HSE06": 4.4, "DD-r²SCAN": 4.7, "HISS": 4.54, "r²SCAN": 4.25}, "longest_move_of_an_atom_Å": {"HSE06": 0.63, "DD-r²SCAN": 0.66, "HISS": 0.64, "r²SCAN": 0.62}, "part_of_each_relaxation_energy_from_ions_beyond_the_cell_eV": 0.33, "states": [{"charge": 0, "net_spin_μB": 1, "structure_in_HSE06": "One B lies 0.60 Å from a 4-fold site of Si, with 3 O at 1.37 Å.", "relaxation_energy_eV": {"HSE06": 1.05, "DD-r²SCAN": 1.87, "HISS": 1.6, "r²SCAN": 0.56}, "phonon_energy_meV": {"HSE06": 28, "DD-r²SCAN": 28, "HISS": 28, "r²SCAN": 27}, "Huang_Rhys_factor": {"HSE06": 29.0, "DD-r²SCAN": 57.0, "HISS": 47.0, "r²SCAN": 11.0}}, {"charge": -1, "net_spin_μB": 0, "structure_in_HSE06": "One B lies on a 4-fold site of Si, with 4 O at 1.46 to 1.47 Å.", "relaxation_energy_eV": {"HSE06": 2.6, "DD-r²SCAN": 2.73, "HISS": 2.72, "r²SCAN": 2.43}, "phonon_energy_meV": {"HSE06": 67, "DD-r²SCAN": 67, "HISS": 68, "r²SCAN": 66}, "Huang_Rhys_factor": {"HSE06": 36.0, "DD-r²SCAN": 38.0, "HISS": 38.0, "r²SCAN": 34.0}}], "electron_capture": {"reaction": "B_Si(0) + e⁻ → B_Si(-1)", "centre": "neutral", "energy_released_eV": {"HSE06": 5.92, "DD-r²SCAN": 6.75, "HISS": 6.35, "r²SCAN": 5.53}, "barrier_on_the_curves_eV": {"HSE06": "over 2.5", "DD-r²SCAN": "over 2.5", "HISS": "over 2.5", "r²SCAN": "over 2.5"}, "Marcus's_barrier_eV": {"DD-r²SCAN": 2.15, "HISS": 2.03}, "emitted_light_eV": {"HSE06": 3.32, "DD-r²SCAN": 4.02, "HISS": 3.63, "r²SCAN": 3.1}, "its_width_at_0_K_eV": {"HSE06": 0.61, "DD-r²SCAN": 0.6, "HISS": 0.61, "r²SCAN": 0.61}, "absorbed_light_that_frees_the_carrier_eV": {"HSE06": 6.97, "DD-r²SCAN": 8.62, "HISS": 7.95, "r²SCAN": 6.09}, "doubts_on_the_cross_section": "The coupling along the line is very weak, as it is where symmetry forbids it, so other vibrations, or a band just past the edge, may carry the capture.", "direct_multiphonon_cross_section_at_300_K_cm²": {"HSE06": "under 1e-24", "DD-r²SCAN": "under 1e-24", "HISS": "under 1e-24", "r²SCAN": "under 1e-24"}, "in_HSE06": {"coupling_eV_per_u½Å": 0.0012, "coupling_taken_at": "B_Si(-1)", "Sommerfeld_factor_at_300_K": 1.0}}, "hole_capture": {"reaction": "B_Si(-1) + h⁺ → B_Si(0)", "centre": "attractive", "energy_released_eV": {"HSE06": 1.9, "DD-r²SCAN": 3.83, "HISS": 2.62, "r²SCAN": 1.08}, "barrier_rests_on_an_extended_curve_in": "DD-r²SCAN and HISS", "barrier_on_the_curves_eV": {"HSE06": "not found, as the level stops moving", "r²SCAN": "not found, as the level stops moving"}, "Marcus's_barrier_eV": {"DD-r²SCAN": 0.25, "HISS": 0.02}, "emitted_light_eV": {"HSE06": 0.85, "DD-r²SCAN": 1.96, "HISS": 1.02, "r²SCAN": 0.51}, "absorbed_light_that_frees_the_carrier_eV": {"HSE06": 4.5, "DD-r²SCAN": 6.56, "HISS": 5.34, "r²SCAN": 3.51}, "doubts_on_the_cross_section": "An attractive centre often captures much faster through its hydrogen-like states.", "direct_multiphonon_cross_section_at_300_K_cm²": {"DD-r²SCAN": 4.6e-19, "HISS": 7.7e-15}, "its_range_among_the_hybrids_in_decades": 4.2, "in_HSE06": {"coupling_eV_per_u½Å": 0.008, "coupling_taken_at": "B_Si(0)", "Sommerfeld_factor_at_300_K": 63.0}}, "agreement_between_methods": {"the_level_lies": {"in the gap's lower half": "HSE06, DD-r²SCAN, HISS and r²SCAN"}, "the_lower_barrier_on_the_curves_is": {"the hole's": "DD-r²SCAN and HISS"}, "the_electron's_capture_is": {"inverted": "HSE06, DD-r²SCAN, HISS and r²SCAN"}, "the_hole's_capture_is": {"inverted": "HSE06, DD-r²SCAN, HISS and r²SCAN"}, "range_of_λ_among_the_hybrids_as_percent_of_its_mean": 23}, "atoms_in_HSE06": {"orbital_that_takes_the_carrier": "By Löwdin's projections at x = 0.5 and one k-point, which can make like atoms differ, it has 80% on O4 (mostly p) and 6% on O5 (mostly p), and 1% on the half of the atoms that is furthest from the defect.", "bonds_and_near_distances_that_change_most_Å_from_0_to_-1": ["O4–B1 2.397 → 1.471", "O1–B1 1.366 → 1.465", "O3–B1 1.373 → 1.472", "O2–B1 1.367 → 1.465", "Si2–O4 1.656 → 1.577", "Si1–O2 1.614 → 1.577"], "columns": "atom | place at x = 0, in Å from the defect's middle | move to x = 1, in Å | moments at x = 0 and 1, in μB | Bader charges likewise", "nearest_atoms": ["B1 | 0.00 0.00 0.00 | 0.40 0.27 -0.41 | 0.00 0.00 | 2.46 2.47", "O1 | -0.59 -0.82 -0.92 | 0.14 0.04 -0.05 | 0.01 0.00 | -1.66 -1.65", "O2 | -0.60 1.20 0.27 | 0.14 0.12 -0.13 | 0.00 0.00 | -1.65 -1.65", "O3 | 1.07 -0.39 0.76 | 0.17 0.12 -0.09 | 0.01 0.00 | -1.66 -1.65", "O4 | 1.42 0.83 -1.74 | -0.17 -0.02 0.26 | 0.87 0.00 | -0.86 -1.65", "Si1 | -0.64 2.39 1.35 | 0.03 -0.01 -0.06 | 0.00 0.00 | 3.35 3.34", "Si2 | 1.87 2.34 -2.26 | -0.13 -0.18 0.13 | 0.04 0.00 | 3.33 3.34", "O5 | 0.80 2.73 -3.38 | -0.02 -0.02 0.06 | 0.04 0.00 | -1.65 -1.68", "O6 | 3.35 2.21 -2.86 | -0.15 -0.24 0.02 | 0.01 0.00 | -1.67 -1.68"]}, "curves_in_HSE06": {"columns": "x | Q in u½Å | the cell's energy in eV above its own minimum, of B_Si(0) | of B_Si(-1). Brackets mark a point that the curve leaves out, as one charge's electrons are changing their state there or before it, and a dash one that wasn't obtained.", "points": ["-1.13 | -4.96 | 2.596 | 6.793", "-0.84 | -3.68 | 1.404 | 5.218", "-0.56 | -2.46 | 0.611 | 4.011", "-0.29 | -1.29 | 0.162 | 3.090", "0.00 | 0.00 | 0.000 | 2.266", "0.17 | 0.73 | 0.047 | 1.844", "0.33 | 1.47 | 0.174 | 1.427", "0.50 | 2.20 | 0.354 | 1.000", "0.67 | 2.93 | 0.539 | 0.570", "0.83 | 3.67 | 0.652 | 0.188", "1.00 | 4.40 | 0.719 | 0.000", "1.16 | 5.09 | 1.057 | 0.301", "1.21 | 5.33 | 1.368 | 0.628", "1.29 | 5.70 | 2.155 | 1.456", "1.37 | 6.02 | (3.327) | 2.673"]}, "host_crystal": {"primitive_cell_Å": ["4.9192 0.0000 0.0000", "-2.4596 4.2602 0.0000", "0.0000 0.0000 5.4160"], "supercell_matrix": [[-2, 1, 0], [-2, -3, 0], [2, 1, 2]], "nearest_image_Å": 13, "means_over_directions_in_r²SCAN": {"optical_permittivity": 2.4, "static_permittivity": 4.5, "mean_longitudinal_optical_phonon_meV": 124}, "masses_of_one_band_and_valley_in_HSE06": {"electron": {"density_of_states": 0.49, "harmonic_mean": 0.49}, "hole": {"density_of_states": 4.2, "harmonic_mean": 3.0}}}, "notes_on_the_results": {"notes_with_values_in_HSE06_unless_they_name_another_method": ["In HSE06 and r²SCAN the level stops moving along the line before it reaches the valence band. An excited state, which an extended curve may follow, or other motions could still take it there, so this doesn't show that holes are captured slowly.", "In HSE06 the carrier moves to other atoms on the way to the valence band, and the curves follow it. Its first orbital might still reach the band.", "In HSE06, DD-r²SCAN, HISS and r²SCAN an atom moves by over 0.6 Å, so one straight vibration describes the change only roughly.", "In DD-r²SCAN and HISS the carrier changes its orbital on the defect between the minima. The curves keep to one orbital, so barriers beyond that change are less sure.", "A level that involves a strongly relaxed state can depend on the cell. "]}, "run_times": ["HSE06 relaxation and search for lower electronic states in our DFT code, 3 runs (144 atoms): 20 to 24 s each on one H200.", "HSE06 in our DFT code: both charges' relaxations, the points of both curves, and the searches for lower electronic states (144 atoms): 140 s on one H200.", "HSE06 relaxation of the perfect supercell, and band edges in the primitive cell, in our DFT code (144 atoms): 15 s on one H200.", "HSE06 electron–phonon couplings with the band edges in our DFT code (144 atoms): 110 s on one H200.", "DD-r²SCAN in our DFT code: both charges' relaxations, the points of both curves, and the searches for lower electronic states (144 atoms): 249 s on one H200.", "DD-r²SCAN relaxation of the perfect supercell, and band edges in the primitive cell, in our DFT code (144 atoms): 14 s on one H200.", "HISS in our DFT code: both charges' relaxations, the points of both curves, and the searches for lower electronic states (144 atoms): 224 s on one H200.", "HISS relaxation of the perfect supercell, and band edges in the primitive cell, in our DFT code (144 atoms): 24 s on one H200.", "r²SCAN in our DFT code: both charges' relaxations, the points of both curves, and the searches for lower electronic states (144 atoms): 545 s on 32 vCPUs (AMD EPYC).", "r²SCAN relaxation of the perfect supercell, and band edges in the primitive cell, in our DFT code (144 atoms): 10 s on 32 vCPUs (AMD EPYC)."]}